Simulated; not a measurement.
{"material": "amorphous SiO₂/largely crystalline HfO₂ with an oxide layer of 75% Ca and 25% Li", "family": "dipole layers between amorphous silica and largely crystalline hafnia", "design": {"dopant": "Ca", "codopant": "Li", "share": 25}, "added_cations_1e14_per_cm2": {"Ca": 5.44, "Li": 1.81}, "method": "Learned potentials made this structure. NEP89 quenched the two films, and PET-MAD relaxed them, and then, with every mass set to 25 u, melted the middle of the stack at 5000 K, held it at 3200 K for 4.5 ps, cooled it to 1400 K in 9 ps and then to 100 K, and relaxed it. r²SCAN at 500 eV (PAW, Γ point, dipole correction) then relaxed it for up to 12 steps, towards 0.12 eV/Å. Atoms tagged 0 stayed where the potentials put them, and those tagged 2 moved as one body. The undoped stacks' and crystalline oxides' values were calculated beforehand in the DFT code, with the same PAW files. A threshold shift is the vacuum step of a blank, which is the same stack with a layer of HfO₂, less this stack's.", "check_against_measurements": "This method missed its check: for six elements, differences between mean shifts were 0.32 V off, where 0.25 was allowed and predicting no change gives 0.44. That supports a large change's direction, and not its size. The other quantities are unchecked. No measured shift was compared for Ca. No measured shift was compared for Li.", "limits": "There is no silicon channel, gate metal or fixed charge, and the layer was put at the interface by hand. The potentials have no explicit long-range electrostatics. PET-MAD's energies favour large dipoles more than r²SCAN's do, so it probably exaggerates differences between layers. The slab's free faces can set its gap. The melt's height is fixed by an assumed volume for each oxide, which the added thickness mostly repeats.", "note": "This is one small glass. Its step scatters from glass to glass by 0.6 to 1.2 V, depending on the layer, so only the mean of many is a prediction. A state's shares are as the DFT code divides it among the atoms, and another division would give other shares.", "zero_of_the_shifts": "The blank only adds HfO₂ to HfO₂, which should shift nothing, yet its vacuum step lies 0.26 ± 0.05 V from that of the stack with no layer, for an unknown cause. So the zero of these shifts is unsure by about that much, and those from the blank were mostly more negative than the measured ones.", "threshold_shift_of_all_cells_V": {"mean": -0.834, "standard_error": 0.082, "cells": 124, "mean_from_the_stack_with_no_layer": -0.563}, "r2SCAN": {"vacuum_step_hafnia_less_silica_eV": -0.758, "slab_gap_eV": 4.238, "highest_filled_state_shares": {"Si": 0.04, "O": 0.95, "Hf": 0.01, "Ca": 0.0, "Li": 0.0}, "lowest_empty_state_shares": {"Si": 0.0, "O": 0.41, "Hf": 0.59, "Ca": 0.0, "Li": 0.0}, "threshold_shift_V": -0.483, "largest_force_left_eV_per_angstrom": 0.103, "dopants": {"Ca": {"effective_coordination_number": 4.92, "oxygen_bond_angstrom": 2.309, "share_of_its_oxygens_on_Si": 0.79, "share_of_its_oxygens_on_Hf": 0.33}, "Li": {"effective_coordination_number": 2.82, "oxygen_bond_angstrom": 1.924, "share_of_its_oxygens_on_Si": 0.83, "share_of_its_oxygens_on_Hf": 0.33}}, "Si_O_Si_bridges": 37, "oxygens_on_one_Si": 22, "O_O_bonds": 0}, "structure_from_the_learned_potentials": {"cell_angstrom": [10.5, 10.5, 28.0], "elements": "Si Si O O O O Si Si O Si Si Si O O Si O O O O O Si Si Si O Si Si O O Si Si O Si O O O O O Si Si O O O O O O O O O O O Si O Si O O O Si O O O Si O O O O O O O O Si Si O O O O O Hf Hf Hf O O O Hf O O O O O Hf O Hf O Hf O O O O Hf O O Hf O Hf Hf Hf O O Hf Hf O Hf O O O O O Hf O O O O O Hf Hf Hf O Hf O Hf O O O O O O Hf O O O O O Hf O Hf Ca Ca O O O Ca O O Ca Li O Ca Ca Li O", "tags": "111011101000100000101010100111110001000011100110010010100101111001100101112111111212122221212121122212221112112222121112212121122211112222221121111111111111111", "positions_angstrom": [[3.261, 4.246, 15.844], [8.236, 0.942, 9.104], [2.015, 5.769, 9.462], [2.651, 1.291, 7.122], [3.368, 3.038, 14.851], [2.848, 8.198, 13.627], [0.162, 0.188, 11.078], [8.625, 1.405, 6.013], [0.747, 6.478, 15.485], [2.862, 2.906, 7.053], [1.826, 6.92, 8.406], [10.411, 3.842, 5.963], [1.358, 9.52, 15.599], [6.499, 3.457, 7.286], [7.624, 4.631, 7.33], [4.256, 3.054, 6.131], [7.015, 5.874, 6.506], [8.949, 10.359, 5.59], [3.429, 9.028, 11.116], [7.37, 8.236, 5.464], [0.269, 4.557, 11.564], [3.783, 0.12, 7.16], [2.762, 4.416, 9.858], [3.461, 9.398, 6.129], [3.502, 9.434, 12.771], [7.291, 8.768, 8.671], [8.755, 1.414, 7.656], [5.37, 5.406, 12.892], [7.57, 3.534, 15.52], [7.888, 3.874, 10.144], [1.595, 3.785, 10.842], [5.164, 4.18, 11.804], [2.096, 7.242, 5.26], [6.136, 8.044, 7.781], [7.091, 1.838, 5.527], [3.252, 5.694, 15.171], [9.135, 4.276, 6.876], [0.604, 6.722, 5.747], [6.324, 7.329, 6.317], [3.176, 3.6, 8.511], [7.264, 4.153, 17.05], [0.368, 4.007, 13.093], [7.692, 2.3, 9.805], [7.843, 4.937, 8.894], [9.776, 2.42, 5.381], [7.403, 8.07, 10.116], [1.657, 8.338, 9.176], [1.421, 3.504, 6.546], [3.222, 7.095, 7.582], [9.313, 3.967, 10.962], [3.409, 7.758, 6.104], [8.639, 8.682, 7.712], [6.65, 5.812, 13.884], [4.869, 7.239, 5.595], [1.582, 0.198, 10.198], [10.0, 7.893, 5.482], [8.78, 8.806, 6.063], [9.421, 0.313, 9.992], [7.026, 10.352, 8.919], [6.683, 4.184, 11.159], [2.107, 0.486, 15.81], [4.621, 2.799, 12.338], [7.664, 4.482, 14.177], [5.224, 0.85, 6.935], [3.758, 9.966, 8.621], [6.27, 2.581, 15.399], [4.115, 4.764, 10.672], [0.204, 5.249, 5.126], [0.657, 6.54, 7.364], [2.62, 9.529, 9.768], [5.748, 2.313, 6.414], [0.144, 1.43, 12.094], [9.903, 4.283, 17.319], [1.656, 2.57, 19.3], [7.842, 2.488, 22.868], [9.598, 7.779, 17.27], [5.593, 6.192, 17.304], [2.932, 4.207, 18.843], [3.096, 7.776, 18.89], [2.709, 0.279, 13.177], [4.507, 4.271, 17.006], [2.592, 5.993, 22.862], [8.086, 7.77, 18.816], [10.284, 2.491, 22.811], [1.602, 0.781, 17.415], [7.844, 5.987, 22.863], [2.585, 9.492, 22.866], [10.238, 7.744, 20.854], [8.988, 7.74, 22.441], [4.122, 7.636, 16.922], [6.402, 9.488, 21.341], [6.706, 0.829, 17.343], [8.989, 0.737, 22.443], [6.84, 7.754, 17.299], [7.515, 4.235, 21.052], [7.422, 6.951, 13.048], [3.714, 0.373, 15.912], [3.736, 0.739, 22.441], [4.988, 0.738, 20.856], [7.517, 0.736, 21.055], [0.266, 6.097, 17.477], [4.988, 7.737, 20.854], [3.736, 7.741, 22.438], [3.738, 4.24, 22.443], [8.11, 0.632, 18.781], [3.936, 9.597, 18.777], [9.258, 6.044, 18.99], [1.152, 5.993, 21.335], [0.215, 9.42, 17.632], [4.039, 5.99, 18.849], [6.402, 5.987, 21.34], [7.516, 7.739, 21.053], [4.988, 4.238, 20.858], [10.239, 0.739, 20.855], [6.783, 9.49, 19.287], [10.285, 5.992, 22.808], [2.473, 7.496, 15.474], [9.511, 0.494, 17.086], [1.457, 9.525, 19.283], [2.266, 7.743, 21.047], [2.267, 0.742, 21.05], [2.022, 4.158, 16.995], [6.401, 2.485, 21.341], [5.762, 2.562, 17.485], [1.149, 9.492, 21.336], [8.957, 2.687, 15.456], [2.845, 0.762, 19.031], [10.28, 9.492, 22.811], [1.153, 2.491, 21.338], [2.591, 2.492, 22.867], [9.254, 2.373, 18.713], [1.679, 7.758, 17.48], [6.747, 5.871, 19.117], [4.061, 2.292, 18.526], [5.027, 9.488, 22.809], [8.989, 4.236, 22.439], [5.033, 2.488, 22.815], [5.034, 5.992, 22.814], [7.837, 9.488, 22.874], [2.267, 4.241, 21.052], [1.514, 5.8, 19.166], [8.412, 4.241, 18.889], [10.239, 4.237, 20.853], [10.426, 2.318, 16.899], [5.776, 7.845, 11.71], [9.181, 2.628, 13.143], [5.085, 9.582, 13.032], [0.207, 6.128, 11.674], [10.488, 9.349, 11.949], [9.148, 7.649, 11.569], [6.785, 2.657, 19.216], [1.097, 1.642, 15.208], [2.092, 2.457, 12.976], [0.438, 5.749, 13.816], [6.077, 6.092, 15.347], [5.442, 9.515, 17.125], [4.813, 1.354, 14.063], [0.946, 9.834, 13.546], [9.242, 9.478, 19.056]]}, "structure_after_r2SCAN": {"cell_angstrom": [10.5, 10.5, 28.0], "elements": "Si Si O O O O Si Si O Si Si Si O O Si O O O O O Si Si Si O Si Si O O Si Si O Si O O O O O Si Si O O O O O O O O O O O Si O Si O O O Si O O O Si O O O O O O O O Si Si O O O O O Hf Hf Hf O O O Hf O O O O O Hf O Hf O Hf O O O O Hf O O Hf O Hf Hf Hf O O Hf Hf O Hf O O O O O Hf O O O O O Hf Hf Hf O Hf O Hf O O O O O O Hf O O O O O Hf O Hf Ca Ca O O O Ca O O Ca Li O Ca Ca Li O", "tags": "111011101000100000101010100111110001000011100110010010100101111001100101112111111212122221212121122212221112112222121112212121122211112222221121111111111111111", "positions_angstrom": [[3.249, 4.189, 15.621], [8.246, 0.919, 9.094], [2.017, 5.782, 9.464], [2.651, 1.291, 7.122], [3.398, 2.967, 14.652], [2.869, 8.143, 13.469], [0.189, 0.156, 10.994], [8.625, 1.405, 6.013], [0.713, 6.442, 15.288], [2.862, 2.906, 7.053], [1.826, 6.92, 8.406], [10.411, 3.842, 5.963], [1.368, 9.483, 15.379], [6.499, 3.457, 7.286], [7.624, 4.631, 7.33], [4.256, 3.054, 6.131], [7.015, 5.874, 6.506], [8.949, 10.359, 5.59], [3.439, 8.981, 11.027], [7.37, 8.236, 5.464], [0.282, 4.531, 11.507], [3.783, 0.12, 7.16], [2.782, 4.435, 9.838], [3.461, 9.398, 6.129], [3.525, 9.39, 12.663], [7.291, 8.768, 8.671], [8.755, 1.414, 7.656], [5.383, 5.381, 12.782], [7.575, 3.489, 15.329], [7.914, 3.847, 10.114], [1.624, 3.785, 10.803], [5.179, 4.16, 11.704], [2.096, 7.242, 5.26], [6.136, 8.044, 7.781], [7.091, 1.838, 5.527], [3.215, 5.627, 14.932], [9.135, 4.276, 6.876], [0.604, 6.722, 5.747], [6.324, 7.329, 6.317], [3.176, 3.6, 8.511], [7.239, 4.096, 16.843], [0.364, 3.965, 13.021], [7.713, 2.271, 9.804], [7.843, 4.937, 8.894], [9.776, 2.42, 5.381], [7.4, 8.058, 10.098], [1.628, 8.351, 9.13], [1.421, 3.504, 6.546], [3.222, 7.095, 7.582], [9.359, 3.928, 10.872], [3.409, 7.758, 6.104], [8.639, 8.682, 7.712], [6.688, 5.773, 13.738], [4.869, 7.239, 5.595], [1.606, 0.213, 10.126], [10.0, 7.893, 5.482], [8.78, 8.806, 6.063], [9.437, 0.245, 9.926], [7.026, 10.352, 8.919], [6.716, 4.154, 11.122], [2.104, 0.459, 15.582], [4.614, 2.761, 12.157], [7.709, 4.458, 14.004], [5.224, 0.85, 6.935], [3.758, 9.966, 8.621], [6.27, 2.557, 15.152], [4.156, 4.815, 10.591], [0.204, 5.249, 5.126], [0.657, 6.54, 7.364], [2.614, 9.518, 9.721], [5.748, 2.313, 6.414], [0.154, 1.406, 11.983], [9.884, 4.243, 17.121], [1.59, 2.518, 19.032], [7.775, 2.443, 22.603], [9.546, 7.753, 17.025], [5.56, 6.146, 17.106], [2.89, 4.155, 18.614], [3.055, 7.734, 18.665], [2.727, 0.233, 13.059], [4.492, 4.234, 16.772], [2.525, 5.948, 22.596], [8.052, 7.744, 18.573], [10.217, 2.446, 22.546], [1.582, 0.737, 17.177], [7.777, 5.942, 22.598], [2.518, 9.447, 22.6], [10.17, 7.698, 20.589], [8.922, 7.695, 22.175], [4.082, 7.58, 16.695], [6.335, 9.443, 21.075], [6.672, 0.787, 17.074], [8.922, 0.692, 22.178], [6.791, 7.715, 17.078], [7.448, 4.19, 20.786], [7.435, 6.925, 12.91], [3.713, 0.366, 15.73], [3.669, 0.694, 22.176], [4.921, 0.693, 20.591], [7.45, 0.69, 20.789], [0.204, 6.07, 17.256], [4.921, 7.692, 20.589], [3.669, 7.696, 22.172], [3.671, 4.195, 22.177], [8.075, 0.588, 18.518], [3.895, 9.547, 18.523], [9.202, 6.014, 18.756], [1.085, 5.948, 21.069], [0.179, 9.381, 17.38], [3.981, 5.937, 18.619], [6.335, 5.942, 21.074], [7.449, 7.694, 20.787], [4.921, 4.193, 20.592], [10.172, 0.694, 20.59], [6.74, 9.461, 19.026], [10.218, 5.947, 22.543], [2.451, 7.424, 15.29], [9.499, 0.467, 16.858], [1.417, 9.491, 19.03], [2.199, 7.698, 20.781], [2.2, 0.697, 20.784], [2.006, 4.069, 16.755], [6.334, 2.44, 21.076], [5.719, 2.508, 17.243], [1.082, 9.447, 21.07], [8.953, 2.639, 15.295], [2.823, 0.711, 18.786], [10.213, 9.447, 22.545], [1.086, 2.446, 21.072], [2.524, 2.447, 22.601], [9.218, 2.328, 18.493], [1.633, 7.711, 17.262], [6.695, 5.823, 18.886], [4.016, 2.26, 18.293], [4.96, 9.443, 22.543], [8.922, 4.191, 22.173], [4.966, 2.443, 22.549], [4.968, 5.947, 22.549], [7.77, 9.443, 22.608], [2.2, 4.196, 20.786], [1.459, 5.751, 18.92], [8.386, 4.195, 18.669], [10.172, 4.192, 20.587], [10.446, 2.29, 16.727], [5.729, 7.743, 11.614], [9.197, 2.562, 13.036], [5.108, 9.533, 12.919], [0.187, 6.099, 11.621], [10.553, 9.307, 11.846], [9.154, 7.65, 11.511], [6.735, 2.604, 18.963], [1.086, 1.605, 14.985], [2.084, 2.409, 12.847], [0.388, 5.728, 13.666], [6.093, 6.041, 15.18], [5.408, 9.468, 16.864], [4.828, 1.31, 13.871], [0.972, 9.744, 13.431], [9.209, 9.444, 18.811]]}, "run_times": ["melt and quench of 2 cells with the learned potential PET-MAD, 64 runs (159 atoms): 1,928 to 5,851 s each on 4 vCPUs (AMD EPYC, Intel Xeon).", "r²SCAN relaxation, 124 runs (159 atoms): 124 to 1,254 s each on 16 vCPUs (AMD EPYC, Intel Xeon).", "HSE06 single point, 4 runs (159 atoms): 362 to 1,818 s each on 16 vCPUs (AMD EPYC, Intel Xeon)."]}